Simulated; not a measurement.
{"material": "amorphous Ge₂₆S₅₈Te₁₆", "family": "selector and phase-change alloys", "design": {"base": "S", "second": "Ge", "second_percent": 26, "third": "Te", "third_percent": 16, "fourth": null, "fourth_percent": 0}, "nominal_atomic_percent": {"Ge": 26.0, "S": 58.0, "Te": 16.0}, "method": "One cell of this glass, which learned potentials quenched from the melt and DFT then relaxed. One cell's values scatter about the glass's. The melts were cooled under a load, which was chosen to bring six trial glasses near their measured densities. So fast a quench leaves more disorder than a real glass has, and the composition may really crystallise or unmix. VASP then calculated the cells in r²SCAN+rVV10 at one k-point, without spin. A learned potential proposes how the ions follow a strain or a field, and directions in which it slides are pinned. That can leave one cell's modulus a fifth too high. The moduli are Voigt's averages, an upper bound. Neighbours are counted within 0.4 Å of the sum of their covalent radii but not across four-membered rings, and their means are over the atoms. The mean bond length averages each kind of bond's median. The formation energy is from the elements' crystals and molecules, with no correction. The electrons' responses are plain r²SCAN's. The spectrum is of independent electrons on a finer mesh, with the empty bands raised by HSE06's shift. Tauc's line is fitted where α is 100,000 to 400,000 per cm. The index is at 1550 nm, from that spectrum alone. The index leaves out the defects' absorption, below the Tauc gap or under 0.25 eV in r²SCAN. A nearly gapless cell's index can be a fifth from the others'.", "check_against_measurements": {"summary": "Against measurements on chalcogenide films and glasses, this method's mean error, and its root-mean-square error in a change, were: density 3% low and 4% (32 cases, and 1 with no value); Young's modulus 14% low and 20% (32 cases); index 7% high and 11% (18 cases); dielectric constant κ 4% high and 24% (8 cases, and 2 with no value); Tauc gap 22% low and 29% (27 cases). Over amorphous materials of all sorts, they were 1% high and 2% for 50 bond lengths, and 1% high and 13% for 53 coordination numbers. Between like materials the Tauc gap did no better than predicting no change. There were too few cases to judge dielectric constant κ. No formation energy or thermal conductivity was compared.", "properties": {"density": {"bar": "met", "least_change_taken_as_resolved": "10%"}, "Young's modulus": {"bar": "missed, with an error in a change of 20%, against a bar of 13% and 44% for predicting no change", "least_change_taken_as_resolved": "22%"}, "refractive index": {"bar": "missed, with an error in a change of 11%, against a bar of 3.5% and 22% for predicting no change", "least_change_taken_as_resolved": "13%"}, "mean bond length": {"bar": "missed, with an error in a change of 2.7% among films, against a bar of 2% and 22% for predicting no change", "least_change_taken_as_resolved": "4%"}, "mean coordination number": {"bar": "missed, with an error in a change of 13% (15% among films), against a bar of 10% and 69% for predicting no change", "least_change_taken_as_resolved": "17%"}}, "failed": {"Tauc gap, between like materials": "an error in a change of 29%, against a bar of 9% and 24% for predicting no change"}}, "atoms_in_the_cell": {"Ge": 26, "S": 58, "Te": 16}, "density_g_per_cm3": 3.253, "youngs_modulus_gpa": 14.796, "mean_coordination": 2.54, "mean_bond_length_angstrom": 2.3, "formation_energy_ev_per_atom": -0.203, "static_dielectric_constant": 7.478, "refractive_index": 2.349, "tauc_gap_ev": 1.58, "bulk_modulus_gpa": 10.52, "shear_modulus_gpa": 5.846, "electronic_dielectric_constant": 5.524, "hse06_gap_between_levels_at_gamma_ev": 1.339, "failures": [], "structure_from_the_learned_potential": {"cubic_cell_side_angstrom": 14.319, "positions_angstrom": {"Ge": [[2.158, 5.545, 9.324], [10.434, 9.776, 13.953], [0.779, 13.637, 4.722], [6.095, 2.543, 5.958], [4.998, 4.351, 3.847], [12.094, 4.303, 5.144], [1.543, 5.72, 12.745], [0.325, 4.51, 6.605], [14.013, 14.136, 7.909], [13.894, 10.97, 6.539], [4.256, 1.964, 13.066], [2.857, 13.183, 12.727], [1.985, 9.608, 2.338], [11.301, 3.424, 1.855], [8.306, 14.049, 5.993], [2.672, 12.357, 7.318], [13.26, 5.115, 13.833], [10.035, 6.359, 0.228], [8.44, 8.459, 12.367], [3.408, 3.411, 7.946], [3.56, 7.447, 3.488], [7.261, 14.209, 11.571], [6.51, 2.927, 1.179], [5.138, 11.547, 11.945], [0.792, 11.892, 0.995], [8.85, 1.556, 0.188]], "S": [[4.094, 5.533, 8.22], [4.43, 4.137, 12.491], [3.356, 5.151, 13.919], [10.622, 5.978, 5.26], [11.251, 5.362, 12.953], [2.236, 0.999, 12.867], [2.068, 7.013, 10.988], [4.883, 2.13, 4.111], [7.055, 12.071, 10.933], [7.965, 1.61, 2.236], [6.13, 4.941, 2.016], [2.999, 5.305, 3.74], [7.658, 3.194, 13.6], [3.439, 8.2, 1.385], [8.976, 13.432, 8.132], [1.953, 8.714, 4.366], [2.061, 3.34, 9.74], [4.754, 12.704, 13.822], [8.5, 13.948, 13.406], [0.953, 0.4, 2.76], [5.585, 7.844, 4.443], [13.36, 4.16, 1.503], [13.9, 13.696, 1.633], [12.673, 3.556, 7.163], [2.666, 11.726, 2.178], [7.494, 8.483, 10.371], [9.714, 4.995, 1.952], [10.621, 8.784, 11.931], [1.78, 13.918, 8.663], [11.388, 2.565, 3.903], [10.947, 8.201, 1.158], [14.292, 9.862, 1.406], [6.327, 13.548, 5.295], [8.038, 6.633, 13.599], [0.133, 4.039, 12.272], [5.116, 8.468, 6.321], [1.535, 10.436, 7.418], [0.556, 6.258, 7.965], [11.055, 1.788, 0.329], [13.863, 0.737, 5.905], [13.961, 11.74, 4.45], [2.886, 13.304, 5.316], [5.441, 1.167, 11.34], [8.231, 10.161, 13.804], [4.918, 9.447, 12.691], [8.259, 1.997, 6.011], [5.02, 1.884, 7.821], [0.211, 6.935, 14.03], [2.051, 3.135, 6.213], [12.704, 9.125, 6.205], [3.426, 12.308, 10.755], [1.085, 11.901, 13.113], [4.698, 11.744, 8.008], [12.966, 1.089, 9.399], [6.166, 4.77, 5.709], [4.663, 1.699, 0.898], [14.05, 5.202, 4.574], [12.736, 12.292, 7.923]], "Te": [[9.224, 5.402, 7.143], [5.735, 11.024, 5.886], [10.382, 13.072, 4.725], [9.175, 12.415, 2.41], [5.164, 7.937, 10.85], [11.218, 9.181, 8.118], [9.168, 8.89, 4.746], [13.591, 14.129, 11.368], [8.305, 1.086, 9.383], [10.529, 6.435, 9.318], [11.687, 12.008, 13.979], [10.162, 2.57, 10.869], [8.511, 4.692, 10.378], [7.516, 10.215, 3.098], [8.573, 10.113, 7.157], [11.981, 11.892, 11.192]]}}, "structure_relaxed_by_dft": {"cubic_cell_side_angstrom": 14.351, "positions_angstrom": {"Ge": [[2.2, 5.561, 9.369], [10.621, 9.775, 13.911], [0.555, 13.735, 4.736], [5.975, 2.429, 5.946], [4.935, 4.355, 3.896], [12.092, 4.475, 5.224], [1.657, 5.661, 12.835], [0.349, 4.646, 6.61], [13.975, 14.306, 7.979], [13.728, 11.127, 6.64], [4.497, 1.963, 12.964], [2.97, 13.251, 12.675], [2.097, 9.717, 2.343], [11.328, 3.438, 1.975], [7.97, 13.856, 5.488], [2.531, 12.505, 7.296], [13.402, 5.057, 13.992], [10.173, 6.401, 0.296], [8.633, 8.384, 12.349], [3.367, 3.376, 7.95], [3.598, 7.495, 3.56], [7.547, 14.249, 11.571], [6.533, 2.947, 1.261], [5.259, 11.611, 11.937], [0.827, 11.962, 0.948], [8.874, 1.549, 0.295]], "S": [[4.155, 5.465, 8.29], [4.601, 4.171, 12.436], [3.536, 5.104, 13.915], [10.578, 6.106, 5.397], [11.406, 5.362, 13.087], [2.443, 1.06, 12.686], [2.101, 6.986, 11.078], [4.764, 2.123, 4.069], [7.189, 12.098, 10.963], [7.971, 1.635, 2.35], [6.122, 4.966, 2.1], [2.952, 5.367, 3.741], [7.745, 3.241, 13.756], [3.626, 8.324, 1.467], [8.39, 12.83, 7.503], [2.042, 8.846, 4.402], [1.982, 3.355, 9.732], [4.845, 12.779, 13.807], [8.422, 13.965, 13.613], [0.75, 0.431, 2.753], [5.583, 7.721, 4.649], [13.432, 4.071, 1.617], [13.836, 13.667, 1.592], [12.733, 3.728, 7.234], [2.689, 11.871, 2.184], [7.64, 8.371, 10.371], [9.809, 5.074, 2.049], [10.818, 8.689, 11.928], [1.719, 14.038, 8.721], [11.379, 2.674, 4.064], [11.095, 8.255, 1.172], [0.104, 9.884, 1.347], [6.032, 13.416, 4.616], [8.179, 6.628, 13.672], [0.231, 3.983, 12.409], [5.068, 8.531, 6.436], [1.383, 10.59, 7.448], [0.679, 6.387, 7.967], [11.087, 1.75, 0.52], [13.742, 0.841, 5.955], [13.812, 11.804, 4.502], [2.682, 13.476, 5.307], [5.812, 1.292, 11.265], [8.407, 10.136, 13.728], [5.082, 9.508, 12.71], [8.066, 1.689, 6.049], [4.899, 1.776, 7.808], [0.386, 6.838, 14.232], [2.015, 3.203, 6.191], [12.479, 9.274, 6.465], [3.546, 12.337, 10.711], [1.165, 12.02, 13.093], [4.652, 11.946, 7.772], [12.92, 1.221, 9.486], [6.126, 4.663, 5.771], [4.716, 1.713, 0.805], [14.053, 5.385, 4.608], [12.625, 12.495, 8.015]], "Te": [[9.302, 5.249, 7.256], [5.399, 11.06, 5.605], [10.132, 13.105, 4.219], [8.883, 12.145, 2.04], [5.304, 7.946, 10.912], [10.798, 9.461, 8.166], [9.153, 9.171, 4.845], [13.604, 14.304, 11.427], [9.315, 0.516, 9.799], [10.659, 6.098, 9.511], [11.821, 12.032, 13.938], [10.224, 2.53, 11.366], [8.625, 4.615, 10.543], [7.377, 9.936, 3.019], [8.161, 10.445, 7.167], [12.245, 11.897, 11.15]]}}, "run_times": ["melt and quench on a learned NEP in LAMMPS, and an anneal on PET-MAD-S 1.6, 6 runs (100 atoms): 1,332 to 1,372 s each on 4 vCPUs (AMD EPYC).", "r²SCAN+rVV10 relaxation in VASP, 6 runs (100 atoms): 454 to 1,043 s each on 16 vCPUs (AMD EPYC, Intel Xeon).", "r²SCAN response to a field in VASP, 4 runs (100 atoms): 1,489 to 3,418 s each on 16 vCPUs (AMD EPYC, Intel Xeon).", "r²SCAN+rVV10 force constants in VASP, 4 runs (100 atoms): 488 to 797 s each on 16 vCPUs (AMD EPYC, Intel Xeon).", "r²SCAN+rVV10 elastic constants in VASP, 6 runs (100 atoms): 660 to 2,412 s each on 16 vCPUs (AMD EPYC, Intel Xeon).", "HSE06 levels in VASP, 4 runs (100 atoms): 179 to 218 s each on 16 vCPUs (AMD EPYC, Intel Xeon).", "r²SCAN optical spectrum in VASP, 4 runs (100 atoms): 367 to 745 s each on 16 vCPUs (AMD EPYC, Intel Xeon)."]}